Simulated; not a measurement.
{"formula": "C5H5ClCuN3O2", "space_group": "P2_1/c", "property": "spin–orbit splittings at the band edges", "method": {"name": "r²SCAN with spin–orbit coupling", "program": "dft", "known_error": "In our tests on 11 semiconductors with no atom heavier than tellurium, r²SCAN's split-off energies were typically 5% under the measured ones (in Carrier and Wei, arXiv:cond-mat/0403409), while its gaps are usually too narrow, and its spin splittings have had only one test against measurement (Sakano et al., arXiv:1205.3005)."}, "notes": ["The bands, and so the gap, were made self-consistent with spin–orbit coupling, with no atom moved.", "The crystal has an inversion, which with time reversal keeps every level twofold, so no band's spins are split.", "Coordinates of k are in the reciprocal axes of the conventional cell.", "The remaining notes are on the crystal's structure and ground state.", "r²SCAN+rVV10 puts Cu's and Ag's filled d levels too high, so such a compound's gap is typically 0.6 to 1.1 eV too narrow, and can close."], "values": {"r²SCAN_gap_without_the_coupling_eV": 0.66, "r²SCAN_gap_with_the_coupling_eV": 0.64, "valence_top_at": "near k = (0.08, 0.06, −0.5)", "conduction_bottom_at": "zone-boundary point k = (0.5, 0, 0)", "valence_spin_splitting_meV": 0, "valence_spin_splitting_coefficient_α_eV_Å": 0, "conduction_spin_splitting_meV": 0, "conduction_spin_splitting_coefficient_α_eV_Å": 0}, "structure": {"cell": {"a": 3.619, "b": 15.3, "c": 13.074, "beta": 92.43}, "sites": [["Cu", "4e", 0.1516, 0.0206, 0.4139], ["C", "4e", 0.0822, 0.2369, 0.2114], ["C", "4e", 0.093, 0.698, 0.0918], ["C", "4e", 0.0734, 0.6992, 0.7316], ["C", "4e", 0.1447, 0.1531, 0.2544], ["C", "4e", 0.1648, 0.7193, 0.6312], ["O", "4e", 0.4079, 0.6749, 0.4806], ["O", "4e", 0.4196, 0.584, 0.6084], ["N", "4e", 0.0602, 0.1352, 0.3532], ["N", "4e", 0.2897, 0.0891, 0.2001], ["N", "4e", 0.3392, 0.6553, 0.5701], ["H", "4e", 0.1621, 0.2493, 0.134], ["H", "4e", 0.1623, 0.6813, 0.0144], ["H", "4e", 0.1254, 0.6348, 0.7627], ["H", "4e", 0.3366, 0.0296, 0.2317], ["H", "4e", 0.3683, 0.1002, 0.1277], ["Cl", "4e", 0.3559, 0.0711, 0.5961]], "relaxed_in": "r²SCAN+rVV10", "starting_structure": "a measured one from the Crystallography Open Database"}, "ground_state": {"method": "r²SCAN+rVV10", "program": "dft", "energy_above_hull_meV_per_atom": 350, "magnetic_order": "none"}, "notes_on_the_results": {"notes": ["Without the coupling, neither edge is a threefold level that lies clear of the other bands, so no split-off energy is given."]}, "run_times": {"this_property": ["r²SCAN single point, 2 runs (68 atoms): 9 s (16 k-points) and 21 s (60 k-points) on 16 vCPUs (AMD EPYC).", "r²SCAN single point with band energies, 3 runs (68 atoms, 40 k-points): from 19 s (bands at 10 k-points) to 34 s (bands at 96 k-points) on 16 vCPUs (AMD EPYC), summing to 81 s.", "r²SCAN+SOC single point with band energies (68 atoms, 20 k-points, with a search for the band edges over many further k-points): 68 s on 16 vCPUs (AMD EPYC).", "Together these used 48 vCPU-minutes."]}}